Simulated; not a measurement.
{"formula": "MgSb2O4", "space_group": "P4_2/mbc", "property": "point defect", "of": {"defect": "Li on Mg's site"}, "method": {"name": "r²SCAN supercell at one k-point, searched from several starting structures in PBEsol, relaxed in VASP, given its energies by single points in our DFT code, corrected for its size, and set against HSE06's band edges", "program": "VASP 6.6.1 for the supercells' structures, with our DFT code for their energies, our DFT code for the band edges and the permittivity, and pydefect 0.10.1 for the correction", "known_error": "Twenty-four acceptors' levels were 0.26 eV from measured ones on average, and mostly too deep, and localised holes were up to 0.8 eV too deep; formation energies were 0.5 eV off for Schottky and Frenkel pairs, nearly all in halides, and a like calculation of neutral oxygen vacancies was 0.8 eV off. All those tests but the oxygen vacancies' had VASP's energies for the supercells, and not our DFT code's. The cells weren't relaxed again in our DFT code, which would usually change the energies only slightly."}, "notes": ["Charges from +1 to −1 were calculated, in a supercell of 56 atoms whose images lie 10.4 Å apart. There, at one mean-value k-point, away from Γ, VASP relaxed eight defect structures with PBEsol, and then, with r²SCAN, the best at each charge that the defect held. A relaxation stops, often at its first step in the second functional, once it is predicted to gain under 4 meV more in the first or 8 meV in the second, and that gain is counted. One that runs out of steps may have up to 50 meV left. The size correction (after Kumagai and Oba) uses a static permittivity of 8.3 to 10.5 by axis.", "The remaining notes are on the crystal's structure and ground state.", "The gap in r²SCAN is typically 20 to 30% too narrow, by our tests."], "caution": "Some of these results are doubtful; see the notes after them.", "values": {"host_band_gap_eV": 3.42, "stable_charges": [0, -1], "further_charges_may_be_stable": true, "transition_levels": [{"charges": "0/-1", "above_valence_band_eV": 0.77, "below_conduction_band_eV": 2.66, "kind": "hole localised at the defect"}], "formation_energy_with_fermi_level_at_valence_band_top_eV": {"0": 1.75, "-1": 2.52}, "formation_energy_with_fermi_level_in_mid_gap_eV": 0.8, "growth_for_these_energies": {"favours_the_defect": "most", "chemical_potentials_from_elements_at_0_K_eV": {"Li": -2.38, "Mg": -4.1}, "in_equilibrium_with": ["solid Sb₂O₃ from the Materials Project", "solid Li₂Sb₄O₇ (structure by analogy)", "solid LiSbO₃ from the Materials Project"]}, "unpaired_electrons": {"0": 1, "-1": 0}}, "structure": {"cell": {"a": 8.506, "c": 5.957}, "sites": [["Mg", "4d", 0, 0.5, 0.25], ["Sb", "8h", 0.1651, 0.1751, 0], ["O", "8g", 0.1773, 0.6773, 0.25], ["O", "8h", 0.1341, 0.4002, 0]], "relaxed_in": "r²SCAN", "starting_structure": "a calculated one from the Materials Project"}, "ground_state": {"method": "r²SCAN", "program": "our DFT code", "energy_above_hull_meV_per_atom": 0, "magnetic_order": "none"}, "notes_on_the_results": {"notes": ["Aligned by the mean electrostatic potential, HSE06's valence-band top lies 0.44 eV below r²SCAN's, and its conduction-band bottom 0.18 eV above r²SCAN's, whose gap is 2.81 eV with the supercell's settings. These values leave out spin–orbit coupling, which narrows the ground state's gap by 0.02 eV. Unless it is said below, a deep level stays put while those edges move, so its depth changes by that edge's shift.", "The formation energies and levels are from single points in our DFT code with r²SCAN, at the same k-point, on the structures that VASP relaxed: the perfect cell's and the defect's at charges of +1 and −1, and also as the trapped hole distorts it. The elements' energies are our DFT code's too, as the chemical potentials are. The structures, the spins, the orbitals that decide which states count and the relaxation that follows a capture are VASP's. So are r²SCAN's own gap and band edges above.", "At the level (0/−1) the hole is localised on and around one Sb (one with 3 O neighbours). Its energy is taken from the orbital that it empties, in the distorted cell with that orbital filled, since r²SCAN would spread it out, and moves with the valence-band top from r²SCAN to HSE06. In our tests holes that spread this far over their neighbours came out 0.2 to 0.3 eV too deep in a cell of the usual size. It isn't known whether the defect can turn positive, since no starting structure put a second hole into the first one's distortion.", "At a charge of −1, it has 6 O at 2.12 to 2.16 Å, where Mg had 6 O at 2.06 to 2.13 Å. At a charge of 0 the defect has the localised hole. 26% of its orbital is on one Sb, with 45% in all on three O nearby. The Sb's 3 bonds to O, of 1.95 to 2.01 Å, shorten by between 0.00 and 0.06 Å. The Sb moves 0.22 Å relative to those neighbours. A bond forms between one O and one Sb, which close from 2.76 to 2.28 Å.", "The following capture's numbers are only for information, and aren't settled, since the carrier is loosely trapped, and in GaN such a one's emission came out 0.8 eV too low. At a charge of 0 the defect can capture an electron from the conduction-band bottom, which frees 2.66 eV. The atoms then move, by 4.6 amu^½ Å in mass-weighted distance, and give 0.82 eV to phonons, so the emission peaks at 1.83 eV. Of that relaxation, 0.25 eV is the correction for the cell's size, mostly for the ions' polarisation beyond it. The motion and its forces are only those within the cell. By the forces that set off that motion, the phonons' mean energy is 52 meV, and so the Huang–Rhys factor is 16. That makes the band 0.49 eV wide at half its height in the cold, and 0.56 eV at 300 K. The two states' parabolas cross 1.0 eV up, which is the classical barrier to capture without light. Any error in HSE06's gap passes into these energies.", "Whether the perfect crystal traps a hole as deeply isn't known.", "With the Fermi level at the valence-band top, the formation energy is 3.29 eV at a charge of +1. By these runs that charge is never stable, and in a larger cell the defect may not keep it.", "O₂ is taken as no richer than at 1000 K and 1 bar, and all else is at 0 K. With the Fermi level less than 0.91 eV below the conduction-band bottom its energy is below zero, so it would form until it had pushed the Fermi level back.", "Only the nearest neighbours are listed, so longer bonds may be left out. HSE06 often makes so wide a gap too narrow, by a few tenths of an eV or, in the widest, by over 2 eV, so levels may lie further from one edge or both than is given, and one just inside the true gap may be missed. The edges' error also passes into the formation energies of charged states, and of those with a shallow or localised carrier."]}, "run_times": {"this_property": ["Our DFT code, r²SCAN single point, 5 runs: from 15 s (28 atoms, 24 k-points) to 28 s (56 atoms, 1 k-point, charged cell) on 4 vCPUs (Intel Xeon), summing to 1.9 min.", "Our DFT code, HSE06 single point (28 atoms, 36 k-points): 1.9 min on 16 vCPUs (AMD EPYC).", "Our DFT code, r²SCAN single point with band energies, 2 runs (28 atoms, 54 k-points): 14 s (bands at 4 k-points) and 2.0 min (bands at 12 k-points) on 4 vCPUs (Intel Xeon).", "Our DFT code, r²SCAN DFPT Γ-point phonons, permittivity and Born charges with their ground state (28 atoms, 54 k-points, further k-points of its own for the field's response): 5.7 min on 4 vCPUs (AMD EPYC 9R45).", "pydefect, finite-size charge corrections, 12 runs: 2 to 3 s each on 4 vCPUs, summing to 27 s.", "Its runs, timed or not, include those on the perfect crystal, and any on an element, but not those behind its hull of competing phases."]}}